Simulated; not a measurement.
{"material": "amorphous Zn₅₆Sn₄₄ oxide", "family": "amorphous oxide semiconductors", "design": {"base": "Sn", "second": "Zn", "second_percent": 56, "third": null, "third_percent": 0, "fourth": null, "fourth_percent": 0}, "nominal_atomic_percent": {"O": 59.02, "Sn": 18.03, "Zn": 22.95}, "method": "One cell of this glass, which learned potentials quenched from the melt and DFT then relaxed. One cell's values scatter about the glass's. Springs kept the hot anions from pairing. So fast a quench leaves more disorder than a real glass has, and the composition may really crystallise or unmix. VASP then calculated the cells in r²SCAN+rVV10 at one k-point, without spin. A cell counts as relaxed if no force is over 0.15 eV/Å. A learned potential proposes how the ions follow a strain or a field, and directions in which it slides are pinned. That can leave one cell's modulus a fifth too high. The moduli are Voigt's averages, an upper bound. Neighbours are counted within 1.32 times the cation's usual distance to its three nearest anions, and their means are over the cations. The mean bond length averages each kind of bond's median. The formation energy is from the elements' crystals and molecules, whose runs had their own cutoff and k-meshes, with no correction. The electrons' responses are plain r²SCAN's. ε∞ is from our DFT code, by perturbation theory on a 3×3×3 mesh, with the cells as VASP had relaxed them. The ions' part of κ is VASP's, with Born charges from a finite field at one k-point. The spectrum is VASP's, of independent electrons on a 3×3×3 mesh, with the empty bands raised by HSE06's shift. Tauc's line is fitted where α is 30,000 to 200,000 per cm, and no gap is given where it ends well below the cells' lowest transitions. The index is at 633 nm, from our DFT code's ε∞, with that spectrum's dispersion.", "check_against_measurements": {"summary": "Against measurements on dense films and bulk glasses of oxides and oxynitrides, this method's mean error, and its root-mean-square error in a change, were: density 1% low and 5% (45 cases); Young's modulus 18% low and 21% (29 cases); index 1% high and 3% (34 cases); dielectric constant κ 3% low and 37% (76 cases); Tauc gap 13% low and 23% (31 cases, and 1 with no value). Over amorphous materials of all sorts, they were 1% high and 2% for 50 bond lengths, and 1% high and 13% for 53 coordination numbers. No formation energy or thermal conductivity was compared. Those cases had ε∞ from VASP's finite field at one k-point, so the index and κ with our DFT code's ε∞ haven't been compared with measurements.", "properties": {"density": {"bar": "met", "least_change_taken_as_resolved": "12%"}, "Young's modulus": {"bar": "missed, with an error in a change of 21% (23% among films), against a bar of 11% and 64% for predicting no change", "least_change_taken_as_resolved": "26%"}, "refractive index": {"bar": "missed, with an error in a change of 4.1% among films, against a bar of 3.5% and 19% for predicting no change", "least_change_taken_as_resolved": "7%"}, "dielectric constant κ": {"bar": "missed, with an error in a change of 37% (45% among films), against a bar of 15% and 90% for predicting no change", "least_change_taken_as_resolved": "57%"}, "mean bond length": {"bar": "missed, with an error in a change of 2.7% among films, against a bar of 2% and 22% for predicting no change", "least_change_taken_as_resolved": "4%"}, "mean coordination number": {"bar": "missed, with an error in a change of 13% (15% among films), against a bar of 10% and 69% for predicting no change", "least_change_taken_as_resolved": "17%"}}}, "atoms_in_the_cell": {"O": 59, "Sn": 18, "Zn": 23}, "density_g_per_cm3": 6.208, "youngs_modulus_gpa": 94.591, "mean_coordination": 4.902, "mean_bond_length_angstrom": 2.027, "formation_energy_ev_per_atom": -1.668, "static_dielectric_constant": 16.257, "refractive_index": 2.155, "bulk_modulus_gpa": 80.183, "shear_modulus_gpa": 36.287, "electronic_dielectric_constant": 4.343, "hse06_gap_between_levels_at_gamma_ev": 2.005, "failures": [], "structure_from_the_learned_potential": {"cubic_cell_side_angstrom": 10.754, "positions_angstrom": {"O": [[0.667, 10.153, 8.226], [8.65, 1.081, 9.882], [6.42, 2.798, 0.027], [8.158, 9.431, 5.607], [9.482, 1.62, 7.146], [1.868, 8.863, 6.003], [7.43, 7.801, 1.1], [5.03, 0.345, 1.82], [6.721, 5.999, 8.924], [7.294, 10.254, 2.829], [4.261, 2.305, 3.893], [10.536, 9.745, 0.703], [4.148, 1.289, 9.117], [3.816, 3.184, 1.077], [6.706, 0.45, 7.598], [8.957, 7.651, 3.595], [9.463, 3.484, 10.749], [1.315, 1.162, 10.354], [6.997, 4.466, 5.046], [4.648, 8.206, 1.864], [1.042, 1.752, 5.22], [5.337, 5.572, 6.648], [10.731, 7.127, 7.686], [4.086, 4.804, 9.169], [2.891, 0.517, 6.52], [6.156, 10.237, 10.409], [7.019, 2.396, 2.536], [6.913, 3.359, 8.011], [3.229, 9.489, 8.194], [0.363, 6.709, 1.954], [3.653, 4.851, 4.0], [9.592, 6.316, 10.473], [9.696, 1.394, 1.888], [6.127, 7.222, 3.953], [5.285, 8.328, 6.972], [1.366, 2.505, 8.15], [9.367, 0.739, 4.473], [6.789, 1.653, 5.098], [1.705, 1.221, 2.644], [4.246, 3.002, 6.641], [3.018, 7.38, 4.218], [1.548, 7.687, 9.991], [9.578, 4.278, 7.718], [0.22, 9.499, 4.004], [4.982, 10.067, 4.703], [9.79, 3.41, 4.739], [2.847, 6.725, 7.404], [4.602, 7.743, 9.85], [8.704, 8.883, 9.243], [0.463, 6.489, 4.837], [1.075, 4.647, 10.326], [5.95, 5.43, 2.061], [8.899, 5.003, 2.506], [1.658, 4.317, 6.285], [8.05, 6.785, 6.427], [3.086, 10.03, 0.034], [3.151, 6.155, 1.368], [0.742, 3.847, 2.604], [2.029, 8.871, 2.026]], "Sn": [[8.08, 0.596, 6.158], [10.432, 4.991, 1.071], [0.002, 2.005, 3.432], [8.974, 9.627, 3.732], [5.654, 0.875, 3.628], [0.093, 3.083, 6.567], [3.121, 7.987, 0.488], [1.505, 10.657, 1.177], [1.561, 8.23, 8.02], [6.158, 9.365, 1.423], [3.825, 9.455, 6.152], [1.183, 7.807, 3.467], [7.286, 5.07, 6.963], [4.412, 6.481, 3.011], [2.285, 0.651, 8.567], [7.554, 6.522, 2.692], [8.193, 2.102, 0.829], [4.726, 6.651, 8.185]], "Zn": [[9.816, 7.13, 6.026], [6.699, 8.003, 5.66], [10.496, 5.64, 8.853], [10.628, 7.88, 0.359], [7.891, 7.278, 9.904], [5.631, 3.601, 1.74], [5.444, 1.923, 7.665], [0.494, 2.809, 9.992], [3.018, 4.706, 0.078], [3.063, 2.068, 5.403], [5.046, 4.12, 5.198], [4.652, 9.746, 9.412], [1.008, 10.557, 5.592], [10.388, 5.074, 3.893], [2.43, 5.953, 5.549], [7.887, 3.09, 4.153], [10.037, 10.28, 9.643], [8.617, 2.642, 8.648], [5.973, 4.236, 9.576], [2.956, 3.963, 7.754], [2.858, 3.288, 2.776], [4.62, 1.479, 0.258], [7.495, 10.283, 9.054]]}}, "structure_relaxed_by_dft": {"cubic_cell_side_angstrom": 10.703, "positions_angstrom": {"O": [[0.618, 10.101, 8.152], [8.615, 1.061, 9.845], [6.378, 2.774, 0.021], [8.183, 9.385, 5.563], [9.459, 1.593, 7.136], [1.737, 8.785, 5.96], [7.432, 7.754, 1.138], [4.999, 0.339, 1.813], [6.686, 5.954, 8.876], [7.291, 10.231, 2.786], [4.274, 2.353, 3.862], [10.453, 9.711, 0.806], [4.134, 1.238, 9.043], [3.778, 3.156, 1.052], [6.693, 0.396, 7.549], [8.945, 7.6, 3.647], [9.414, 3.464, 0.01], [1.229, 1.091, 10.282], [6.959, 4.504, 4.959], [4.64, 8.171, 1.839], [1.049, 1.767, 5.206], [5.295, 5.528, 6.6], [10.641, 7.07, 7.629], [4.055, 4.78, 9.12], [2.878, 0.444, 6.437], [6.14, 10.194, 10.342], [6.984, 2.377, 2.526], [6.863, 3.316, 7.925], [3.179, 9.403, 8.125], [0.377, 6.693, 1.968], [3.573, 4.89, 4.003], [9.532, 6.27, 10.444], [9.675, 1.395, 1.885], [6.111, 7.24, 3.945], [5.236, 8.293, 6.93], [1.374, 2.471, 8.118], [9.348, 0.749, 4.455], [6.768, 1.67, 5.091], [1.731, 1.246, 2.644], [4.207, 2.964, 6.593], [3.11, 7.488, 4.283], [1.505, 7.657, 9.961], [9.493, 4.248, 7.69], [0.248, 9.503, 3.934], [4.978, 10.038, 4.692], [9.748, 3.418, 4.734], [2.83, 6.71, 7.363], [4.597, 7.712, 9.804], [8.719, 8.815, 9.275], [0.523, 6.469, 4.824], [1.072, 4.617, 10.277], [5.919, 5.395, 2.091], [8.868, 4.953, 2.519], [1.616, 4.329, 6.306], [8.003, 6.769, 6.406], [3.06, 9.996, 0.006], [3.127, 6.139, 1.395], [0.755, 3.839, 2.599], [2.075, 8.848, 2.04]], "Sn": [[8.068, 0.594, 6.12], [10.393, 4.976, 1.079], [0.015, 2.014, 3.431], [8.97, 9.595, 3.66], [5.641, 0.885, 3.609], [0.088, 3.075, 6.555], [3.106, 7.955, 0.472], [1.508, 10.614, 1.202], [1.505, 8.174, 7.987], [6.146, 9.322, 1.4], [3.729, 9.287, 6.016], [1.224, 7.799, 3.483], [7.252, 5.044, 6.906], [4.407, 6.488, 3.019], [2.268, 0.605, 8.503], [7.534, 6.471, 2.735], [8.153, 2.079, 0.833], [4.701, 6.615, 8.141]], "Zn": [[9.754, 7.158, 5.941], [6.682, 8.024, 5.65], [10.426, 5.6, 8.808], [10.516, 7.861, 0.371], [7.835, 7.217, 9.88], [5.578, 3.578, 1.734], [5.418, 1.859, 7.57], [0.487, 2.781, 9.948], [3.004, 4.702, 0.083], [3.06, 2.005, 5.348], [5.006, 4.082, 5.145], [4.648, 9.711, 9.293], [0.933, 10.527, 5.625], [10.377, 5.07, 3.893], [2.446, 5.914, 5.538], [7.867, 3.108, 4.11], [10.029, 10.279, 9.656], [8.55, 2.624, 8.614], [5.923, 4.179, 9.496], [2.932, 3.914, 7.726], [2.822, 3.294, 2.753], [4.609, 1.457, 0.234], [7.499, 10.193, 9.0]]}}, "run_times": ["melt and quench on the learned potential PET-MAD-S 1.6, 6 runs (100 atoms): 2,194 to 3,974 s each on 16 vCPUs (AMD EPYC, Intel Xeon).", "r²SCAN response to a field in our DFT code, 4 runs (100 atoms): 28 to 35 s each on one H100."]}